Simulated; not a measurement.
{"formula": "Cu2FeSnSe4", "space_group": "I-42m", "property": "magnetic ground state among collinear orders", "method": {"name": "r²SCAN", "program": "dft", "known_error": "On insulators without a U in our tests, it told rightly whether a magnet has a net moment or is an antiferromagnet in 124 of 135, missed measured ordered moments by 0.4 μB on average, and gave an order to 9 of 22 that really have none."}, "notes": ["The moments are spins alone, and a site's is that within a sphere whose radius is about 0.4 of its atom's shortest bond.", "The values with spin–orbit coupling rest on a further run, with no atom moved and the spins started along c. All the others leave it out."], "caution": "Some of these results are doubtful; see the notes after them.", "values": {"magnetic_order": "antiferromagnetic", "kind_of_order_is_decided_in_this_method": true, "net_moment_μB_per_formula_unit": 0.0, "site_moments_μB": {"Fe": [3.29, -3.29], "Se": [0.04, -0.04]}, "with_spin_orbit": {"sizes_of_spin_moments_μB": {"Fe": 3.29}}, "without_it_on_the_same_k_points": {"sizes_of_spin_moments_μB": {"Fe": 3.29}}, "list_of_orders": [{"order": "the ground state's order (spins opposed in all of the Fe–Fe pairs at 5.73 Å and half at 6.91 Å)", "energy_meV_per_magnetic_atom": -21}, {"order": "spins opposed in half of the Fe–Fe pairs at 5.73 Å and half at 6.91 Å", "energy_meV_per_magnetic_atom": -21}, {"order": "spins opposed in none of the Fe–Fe pairs at 5.73 Å and all at 6.91 Å", "energy_meV_per_magnetic_atom": -13.7}, {"order": "parallel spins", "energy_meV_per_magnetic_atom": 0}]}, "structure": {"cell": {"a": 5.73, "c": 11.207}, "sites": [["Cu", "4d", 0, 0.5, 0.25], ["Fe", "2a", 0, 0, 0], ["Sn", "2b", 0, 0, 0.5], ["Se", "8i", 0.2381, 0.2381, 0.1334]], "relaxed_in": "r²SCAN", "starting_structure": "a calculated one from the Materials Project"}, "measured": ["The measured magnetic order is antiferromagnetic, down to 2 K, by magnetic susceptibility (Quintero et al., Journal of Physics and Chemistry of Solids, 2010).", "A real order can be non-collinear, or repeat over a longer distance than any of the few arrangements that are calculated."], "ground_state": {"method": "r²SCAN", "program": "dft", "energy_above_hull_meV_per_atom": 15}, "notes_on_the_results": {"notes": ["By their coarse meshes of k-points, the list's energies can be several meV off.", "Spins are opposed in all of the Fe–Fe pairs at 5.73 Å and in half at 6.91 Å. The spins form alternating (110) layers, 4.1 Å apart.", "This is the lowest state found from five collinear starts. The list's distances and energies, per Fe, are from rougher runs with fewer k-points, on the structure relaxed from parallel spins. With the full k-points, and relaxed only where that promised a gain, this state lies 21 meV per Fe below parallel spins. The list leaves out the state without moments, which lies at +2188. In the list, the state at 0 is a metal.", "Without a U, the gap in r²SCAN of a compound with moments on an open d shell can be several times too narrow."]}}